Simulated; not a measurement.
{"formula": "SrNb8O14", "space_group": "Pbam", "property": "phonon spectrum", "method": {"name": "harmonic phonons by finite displacements in r²SCAN", "program": "The DFT code for the forces and phonopy 4.13 for the interpolation, with our own scripts for the force constants and sums", "known_error": "In our tests of r²SCAN on insulators without moments, the highest optical frequency at Γ, without any longitudinal shift, was typically 1.3% from the measured one (91 crystals) and the entropy at 298 K 1.2% (62), with nine in ten within about 6 and 4%, but one soft polar mode was 30% too low."}, "notes": ["The force constants are from frozen waves at 8 distinct wavevectors, on a superlattice that is at least 11 Å across.", "The LO–TO splitting is from Born charges and ε∞ found by perturbation theory with r²SCAN.", "The optical frequencies at Γ are without the shift of the longitudinal modes.", "The sums over the modes are given whether or not the crystal survives to each temperature, and leave out anharmonicity and thermal expansion.", "An instability between the calculated wavevectors could be missed, as could a weak one to a uniform strain.", "The Debye temperature is that of a Debye spectrum with the same mean frequency, and can lie far from the usual one, which rests on the sound waves.", "The dispersion's lines are in the reciprocal axes of the conventional cell, and run from Γ up to the wave that doubles the primitive cell. A point with * is interpolated, which is least sure for the lowest branches, and can make a real mode imaginary. At ζ = 0 the longitudinal modes have their shift for that direction. Only the lowest and the highest modes are listed, and … stands for the rest.", "Wavevectors q are in the reciprocal axes of the conventional cell."], "caution": "The crystal's structure or ground state is in some doubt; see the notes after the results.", "values": {"has_imaginary_modes": false, "highest_frequency_cm-1": 760, "optical_frequencies_at_gamma_cm-1": [43, 52, 83, 84, 96, 99, 113, 121, 124, 128, 130, 136, 139, 144, 148, 150, 151, 155, 158, 164, 166, 178, 184, 194, 194, 198, 200, 204, 210, 213, 214, 216, 226, 228, 235, 240, 243, 243, 246, 250, 251, 253, 256, 260, 264, 265, 266, 268, 270, 271, 275, 277, 284, 287, 292, 292, 294, 296, 302, 304, 307, 308, 308, 311, 313, 319, 320, 321, 321, 328, 333, 342, 354, 355, 359, 366, 367, 377, 379, 382, 397, 398, 411, 411, 412, 419, 422, 423, 428, 431, 433, 434, 441, 446, 449, 449, 451, 455, 456, 463, 479, 482, 485, 487, 489, 498, 505, 508, 512, 524, 529, 529, 536, 542, 547, 554, 558, 576, 579, 581, 583, 584, 592, 594, 599, 600, 604, 630, 632, 639, 690, 726, 736, 739, 749], "highest_longitudinal_frequency_at_gamma_cm-1": 760, "frequencies_at_zone_boundary_cm-1": {"q = (0, 1/2, 0)": [44, 44, 69, 69, 76, 76, 85, 85, 102, 102, 107, 107, 123, 123, 137, 137, 153, 153, 156, 156, 160, 160, 168, 168, 174, 174, 194, 194, 199, 199, 205, 205, 224, 224, 231, 231, 234, 234, 237, 237, 244, 244, 246, 246, 253, 253, 256, 256, 270, 270, 272, 272, 272, 272, 282, 282, 283, 283, 292, 292, 304, 304, 308, 308, 309, 309, 315, 315, 320, 320, 324, 324, 336, 336, 349, 349, 366, 366, 372, 372, 379, 379, 390, 390, 411, 411, 414, 414, 422, 422, 423, 423, 437, 437, 443, 443, 444, 444, 453, 453, 456, 456, 478, 478, 480, 480, 493, 493, 494, 494, 512, 512, 528, 528, 539, 539, 548, 548, 553, 553, 576, 576, 583, 583, 597, 597, 597, 597, 604, 604, 635, 635, 688, 688, 727, 727, 757, 757], "q = (1/2, 0, 0)": [46, 46, 70, 70, 78, 78, 89, 89, 100, 100, 102, 102, 130, 130, 130, 130, 144, 144, 148, 148, 158, 158, 171, 171, 172, 172, 191, 191, 198, 198, 203, 203, 218, 218, 236, 236, 237, 237, 241, 241, 245, 245, 252, 252, 255, 255, 258, 258, 268, 268, 273, 273, 278, 278, 281, 281, 283, 283, 294, 294, 302, 302, 304, 304, 304, 304, 314, 314, 316, 316, 328, 328, 339, 339, 345, 345, 356, 356, 370, 370, 377, 377, 387, 387, 404, 404, 413, 413, 419, 419, 419, 419, 434, 434, 445, 445, 447, 447, 451, 451, 461, 461, 471, 471, 484, 484, 492, 492, 506, 506, 515, 515, 527, 527, 539, 539, 549, 549, 552, 552, 584, 584, 584, 584, 588, 588, 597, 597, 604, 604, 634, 634, 698, 698, 722, 722, 753, 753], "q = (1/2, 1/2, 0)": [46, 46, 67, 67, 80, 80, 85, 85, 96, 96, 106, 106, 127, 127, 150, 150, 153, 153, 160, 160, 161, 161, 164, 164, 168, 168, 181, 181, 203, 203, 207, 207, 214, 214, 224, 224, 236, 236, 241, 241, 249, 249, 251, 251, 254, 254, 260, 260, 264, 264, 277, 277, 278, 278, 279, 279, 279, 279, 297, 297, 302, 302, 307, 307, 308, 308, 313, 313, 317, 317, 325, 325, 330, 330, 348, 348, 370, 370, 370, 370, 376, 376, 387, 387, 410, 410, 416, 416, 417, 417, 418, 418, 438, 438, 438, 438, 447, 447, 450, 450, 466, 466, 476, 476, 482, 482, 494, 494, 504, 504, 526, 526, 528, 528, 536, 536, 538, 538, 552, 552, 583, 583, 584, 584, 585, 585, 596, 596, 612, 612, 633, 633, 699, 699, 714, 714, 760, 760], "q = (0, 1/2, 1/2)": [68, 68, 80, 80, 93, 93, 108, 108, 118, 118, 122, 122, 129, 129, 130, 130, 136, 136, 144, 144, 153, 153, 175, 175, 198, 198, 203, 203, 204, 204, 215, 215, 224, 224, 237, 237, 240, 240, 244, 244, 246, 246, 250, 250, 256, 256, 261, 261, 263, 263, 269, 269, 276, 276, 282, 282, 282, 282, 284, 284, 293, 293, 298, 298, 307, 307, 313, 313, 322, 322, 328, 328, 329, 329, 352, 352, 369, 369, 377, 377, 390, 390, 391, 391, 396, 396, 406, 406, 417, 417, 419, 419, 425, 425, 428, 428, 441, 441, 444, 444, 468, 468, 471, 471, 483, 483, 490, 490, 494, 494, 506, 506, 532, 532, 542, 542, 545, 545, 554, 554, 562, 562, 581, 581, 596, 596, 600, 600, 612, 612, 641, 641, 703, 703, 714, 714, 742, 742], "q = (0, 0, 1/2)": [68, 70, 80, 82, 89, 90, 94, 107, 111, 116, 123, 126, 128, 128, 129, 137, 140, 141, 147, 150, 153, 162, 174, 185, 186, 189, 191, 200, 213, 216, 220, 221, 222, 222, 226, 226, 233, 240, 240, 244, 245, 248, 248, 249, 249, 252, 252, 259, 261, 265, 269, 270, 274, 277, 282, 284, 285, 289, 293, 294, 297, 298, 299, 303, 304, 304, 308, 311, 311, 331, 332, 333, 333, 334, 339, 348, 367, 374, 374, 380, 385, 386, 387, 392, 395, 399, 406, 407, 413, 415, 416, 421, 427, 428, 434, 435, 438, 439, 446, 446, 457, 464, 474, 476, 478, 481, 484, 487, 502, 505, 507, 508, 528, 534, 536, 542, 546, 546, 548, 562, 564, 571, 578, 582, 588, 590, 594, 605, 615, 625, 630, 649, 698, 706, 707, 721, 738, 746], "q = (1/2, 1/2, 1/2)": [69, 69, 80, 80, 98, 98, 112, 112, 116, 116, 124, 124, 126, 126, 127, 127, 134, 134, 153, 153, 154, 154, 186, 186, 193, 193, 194, 194, 203, 203, 215, 215, 221, 221, 237, 237, 243, 243, 244, 244, 246, 246, 250, 250, 256, 256, 257, 257, 260, 260, 275, 275, 276, 276, 284, 284, 284, 284, 287, 287, 289, 289, 300, 300, 301, 301, 316, 316, 323, 323, 325, 325, 327, 327, 355, 355, 368, 368, 381, 381, 386, 386, 388, 388, 398, 398, 406, 406, 416, 416, 424, 424, 429, 429, 430, 430, 435, 435, 440, 440, 473, 473, 476, 476, 483, 483, 492, 492, 495, 495, 503, 503, 526, 526, 538, 538, 544, 544, 554, 554, 563, 563, 584, 584, 588, 588, 597, 597, 626, 626, 632, 632, 707, 707, 715, 715, 740, 740], "q = (1/2, 0, 1/2)": [69, 69, 80, 80, 96, 96, 97, 97, 117, 117, 122, 122, 127, 127, 130, 130, 143, 143, 152, 152, 156, 156, 178, 178, 192, 192, 198, 198, 206, 206, 214, 214, 228, 228, 229, 229, 239, 239, 242, 242, 244, 244, 249, 249, 254, 254, 255, 255, 263, 263, 274, 274, 276, 276, 286, 286, 287, 287, 287, 287, 294, 294, 294, 294, 308, 308, 313, 313, 323, 323, 327, 327, 333, 333, 344, 344, 372, 372, 379, 379, 385, 385, 386, 386, 399, 399, 408, 408, 414, 414, 424, 424, 426, 426, 430, 430, 439, 439, 442, 442, 471, 471, 474, 474, 485, 485, 491, 491, 494, 494, 508, 508, 525, 525, 542, 542, 542, 542, 551, 551, 562, 562, 586, 586, 592, 592, 597, 597, 616, 616, 640, 640, 705, 705, 716, 716, 741, 741]}, "dispersion_cm-1": {"(ζ, 0, 0)": {"ζ = 0": [0, 0, 0, 43, 52, 83, 84, 96, 100, 113, 121, 124, 128, 130, 136, 139, 144, "…", 697, 726, 736, 739, 757], "ζ = 1/4*": [39, 39, 44, 53, 54, 81, 84, 98, 100, 103, 111, 124, 125, 128, 136, "…", 698, 724, 728, 747, 756], "ζ = 1/2": [45, 45, 70, 70, 78, 78, 89, 89, 100, 100, 103, 103, 130, 130, 130, 130, 144, 144, 148, 148, 158, 158, 171, 171, 172, 172, 191, 191, 198, 198, "…", 604, 604, 634, 634, 698, 698, 722, 722, 753, 753]}, "(0, ζ, 0)": {"ζ = 0": [0, 0, 0, 43, 52, 84, 84, 96, 99, 113, 121, 124, 128, 132, 136, 139, 144, 148, "…", 690, 726, 736, 749, 760], "ζ = 1/4*": [33, 36, 43, 55, 59, 85, 85, 93, 100, 101, 111, 114, 120, 133, 139, "…", 689, 726, 732, 753, 760], "ζ = 1/2": [44, 44, 69, 69, 76, 76, 85, 85, 102, 102, 107, 107, 123, 123, 137, 137, 153, 153, 156, 156, 160, 160, 168, 168, 174, 174, 194, 194, 199, 199, "…", 604, 604, 635, 635, 688, 688, 727, 727, 757, 757]}, "(0, 0, ζ)": {"ζ = 0": [0, 0, 0, 43, 75, 83, 84, 96, 99, 113, 121, 124, 128, 130, 136, 139, 144, "…", 690, 726, 736, 739, 749], "ζ = 1/4*": [57, 60, 63, 76, 78, 80, 97, 99, 109, 117, 118, 122, 124, 125, 136, "…", 700, 720, 727, 743, 744], "ζ = 1/2": [68, 70, 80, 82, 89, 90, 94, 107, 111, 116, 123, 126, 128, 128, 129, "…", 706, 707, 721, 738, 746]}}, "density_of_states": {"bin_width_cm-1": 40, "percent_of_modes": [0, 3, 5, 7, 5, 8, 11, 10, 6, 6, 8, 6, 6, 6, 6, 3, 0, 2, 2]}, "mean_frequency_cm-1": 350, "mean_frequency_by_element_cm-1": {"Sr": 90, "Nb": 243, "O": 429}, "debye_temperature_of_the_mean_frequency_K": 671, "widest_gap_cm-1": 22, "branch_groups": [{"branches": 132, "range_cm-1": [0, 649], "kinetic_energy_percent": {"O": 59, "Nb": 36}}, {"branches": 6, "range_cm-1": [671, 760], "kinetic_energy_percent": {"O": 96}}], "zero_point_energy_meV_per_atom": 65.0, "vibrational_free_energy_meV_per_atom": {"50 K": 65, "100 K": 64, "200 K": 56, "298 K": 40, "600 K": -44, "1000 K": -212}, "vibrational_entropy_J_per_K_mol_atoms": {"50 K": 1.0, "100 K": 4.0, "200 K": 11.7, "298 K": 18.7, "600 K": 33.8, "1000 K": 46.0}, "isochoric_heat_capacity_J_per_K_mol_atoms": {"50 K": 2.3, "100 K": 7.2, "200 K": 15.3, "298 K": 19.3, "600 K": 23.3, "1000 K": 24.3}, "isochoric_specific_heat_at_298_K_J_per_g_K": 0.422, "mean_on_site_force_constant_N_per_m": {"Sr": 54, "Nb": 388, "O": 195}, "rms_displacement_along_one_axis_at_298_K_Å": {"Sr": 0.119, "Nb": 0.053, "O": 0.074}, "rms_displacement_along_one_axis_at_0_K_Å": {"Sr": 0.049, "Nb": 0.031, "O": 0.054}, "rms_displacement_by_axis_at_298_K_Å": {"Sr": {"a": 0.097, "b": 0.115, "c": 0.14}, "Nb": {"a": 0.056, "b": 0.052, "c": 0.052}, "O": {"a": 0.074, "b": 0.071, "c": 0.076}}}, "structure": {"cell": {"a": 9.255, "b": 10.281, "c": 5.949}, "sites": [["Sr", "2a", 0, 0, 0], ["Nb", "4g", 0.1195, 0.335, 0], ["Nb", "4h", 0.117, 0.8371, 0.5], ["Nb", "8i", 0.1253, 0.5767, 0.2313], ["O", "2b", 0, 0, 0.5], ["O", "2d", 0, 0.5, 0.5], ["O", "4g", 0.2365, 0.1514, 0], ["O", "4h", 0.233, 0.6802, 0.5], ["O", "8i", 0.0057, 0.7537, 0.2466], ["O", "8i", 0.2393, 0.9136, 0.2468]], "relaxed_in": "r²SCAN", "starting_structure": "a measured one from the Crystallography Open Database"}, "ground_state": {"method": "r²SCAN", "program": "dft", "energy_above_hull_meV_per_atom": 0, "magnetic_order": "none"}, "notes_on_the_results": {"notes": ["The zone's boundary is listed only where a wave doubles the cell. The softest mode there has 78% of its kinetic energy on Sr and 16% on Nb, and moves the atoms mostly along c. Sr moves furthest.", "The remaining notes are on the crystal's structure and ground state.", "In r²SCAN, a gap as narrow as this crystal's is often half the real one, or less."]}, "run_times": {"this_property": ["r²SCAN single point, 181 runs: from 61 s (46 atoms, 96 k-points) to 7.0 min (92 atoms, 48 k-points) on 16 vCPUs (AMD EPYC), summing to 9.8 h.", "r²SCAN DFPT permittivity and Born charges with their ground state (46 atoms, 72 k-points, further k-points of its own for the field's response): 4.8 min on 16 vCPUs (AMD EPYC).", "phonopy, phonon spectrum and thermal properties from given force constants (46 atoms): 24 s on 4 vCPUs (Intel Xeon).", "phonopy, phonon density of states from given force constants (46 atoms): 3 s on 4 vCPUs (Intel Xeon).", "phonopy, phonon dispersion from given force constants (46 atoms): 3 s on 4 vCPUs (Intel Xeon).", "Together these used 158 vCPU-hours."]}}